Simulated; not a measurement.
{"formula": "PbO", "space_group": "Pmn2_1", "property": "one free layer's structure and bands, and the energy to peel it off the crystal", "method": {"name": "r²SCAN+rVV10, with HSE06 for the gap that is marked so", "program": "dft", "known_error": "In our tests its exfoliation energies lay within the wide scatter of measurements for three crystals and 35% under the one measurement for a fourth, the gaps of 11 monolayers were on average a fifth narrower than tunnelling spectra give on a substrate (which itself narrows them), and the ionisation energies of three dichalcogenides were within 0.15 eV of the usual values on a substrate, so that with the narrow gaps their affinities came out 0.4 to 0.6 eV too large, while wide-gap BN's ionisation energy was 1.5 eV too small. Those tests were all without HSE06."}, "notes": ["X lies along the layer's a, and Y along its b.", "The layer's other figures leave out spin–orbit coupling.", "The layer was relaxed with about 14 Å of vacuum between its images, keeping its symmetry, and wasn't tested for distortions or unstable vibrations. Its cell is converged to about 0.3% by its stress, with any steps made between relaxations in fixed cells.", "The space group and the ground state are the bulk crystal's, as are the sizes of the errors in the later notes, though their warnings about the method hold for the layer too.", "The remaining notes are on the crystal's structure and ground state.", "The gap in r²SCAN+rVV10 is typically 20 to 30% too narrow, by our tests.", "With spin–orbit coupling a gap in r²SCAN+rVV10 is usually too narrow, so it needn't be nearer the real one than the gap without."], "caution": "Some of these results are doubtful; see the notes after them.", "values": {"exfoliation_energy_meV_per_Å2": 22.5, "exfoliation_energy_meV_per_atom": 70, "layer_band_gap_eV": 2.9, "layer_gap_is_direct": null, "layer_least_direct_gap_eV": 2.97, "layer_least_direct_gap_at": "a point 0.9 of the way from Γ to Y", "layer_band_gap_hse06_eV": 3.47, "layer_band_gap_with_spin_orbit_eV": 2.74, "layer_ionisation_energy_eV": 5.1, "layer_electron_affinity_eV": 2.2, "layer_magnetic_order": "none", "layer_thickness_between_outermost_nuclei_Å": 2.77, "layer_strain_when_freed_percent": 0.0, "layer_spacing_in_the_crystal_Å": 6.04, "shortest_contact_between_layers_Å": 3.86}, "structure": {"free_layer": {"layer_group_in_its_standard_setting": "pm2_1n", "cell": {"a": 3.489, "b": 3.567, "gamma": 90.0}, "columns": ["element", "x", "y", "height_Å"], "atoms": [["Pb", 0.0, 0.0445, -1.384], ["Pb", 0.5, 0.5445, 1.384], ["O", 0.5, 0.4555, -0.804], ["O", 0.0, 0.9555, 0.804]], "relaxed_in": "r²SCAN+rVV10"}, "bulk_crystal": {"cell": {"a": 3.489, "b": 6.042, "c": 3.567}, "sites": [["Pb", "2a", 0, 0.2292, 0], ["O", "2a", 0, 0.8657, 0.0882]], "relaxed_in": "r²SCAN+rVV10", "starting_structure": "a calculated one from the Alexandria database"}}, "ground_state": {"method": "r²SCAN+rVV10", "program": "dft", "energy_above_hull_meV_per_atom": 35, "magnetic_order": "none"}, "notes_on_the_results": {"notes": ["The layer's gap comes out indirect, with its valence top at a point 0.8 of the way from Γ to Y and its conduction bottom at a point 0.9 of the way from Γ to Y, but by under 0.1 eV, too little for the method to settle.", "In HSE06, by the DFT code, at the same positions and without spin–orbit coupling, the layer's gap is 3.47 eV, direct or nearly so. The crystal's gap in HSE06 is 2.58 eV.", "In the DFT code's r²SCAN+rVV10, the layer's gap is 2.74 eV with spin–orbit coupling and 2.90 eV without.", "The shortest contact between the crystal's layers is Pb–O, which may be partly a chemical bond, unlike those in the van der Waals crystals of our tests.", "The remaining notes are on the crystal's structure and ground state.", "The crystal lies 35 meV per atom above another structure of this formula, a measured one (COD 9012701) in space group P4/nmm."]}, "run_times": {"this_property": ["r²SCAN+rVV10 single point, 6 runs (4 atoms): from 6 s (30 k-points) to 9 s (49 k-points, cell with vacuum) on 4 vCPUs (AMD EPYC), summing to 44 s.", "r²SCAN+rVV10 relaxation in a fixed cell, 3 runs (4 atoms, 49 k-points, cell with vacuum, 4 steps): 7 to 10 s each on 4 vCPUs (AMD EPYC), summing to 27 s.", "r²SCAN+rVV10 single point with band energies, 8 runs (4 atoms, cell with vacuum): from 7 s (49 k-points, bands at 7 k-points) to 17 s (40 k-points, bands at 82 k-points) on 4 vCPUs (AMD EPYC), summing to 95 s.", "HSE06 single point with band energies (4 atoms, 50 k-points, bands at 6 k-points): 11 s on 16 vCPUs (AMD EPYC).", "HSE06 single point with band energies (4 atoms, 128 k-points, bands at 7 k-points): 13 s on 16 vCPUs (AMD EPYC).", "r²SCAN+rVV10+SOC single point with band energies (4 atoms, 30 k-points, bands at 16 k-points): 12 s on 4 vCPUs (AMD EPYC).", "r²SCAN+rVV10+SOC single point with band energies (4 atoms, 30 k-points, with a search for the band edges over many further k-points): 11 s on 16 vCPUs (AMD EPYC).", "Together these used 21 vCPU-minutes."]}}